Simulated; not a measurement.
{"formula": "Mg2Ga2SeS4", "space_group": "P-3m1", "property": "effective masses", "method": {"name": "r²SCAN+rVV10 without spin–orbit coupling or phonons, as the bare bands' conductivity masses, averaged over each edge's carriers at 300 K", "program": "The DFT code and BoltzTraP2 26.3.1", "known_error": "In our tests against HSE06 with spin–orbit coupling, r²SCAN's mean masses were 8% off for the electrons of 12 semiconductors and 13% off for the holes of nine, which were mostly too light."}, "notes": ["A carrier's mass is the harmonic mean over directions.", "The distance to the next band is the least at one k-point, among the states within 0.1 eV of the edge.", "Spin–orbit coupling splits a degenerate valence top, and can make the holes' density-of-states mass lighter.", "Values are capped at 50 mₑ. A heavier mass is only rough, and the interpolation's noise can make it far too light."], "caution": "The crystal's structure or ground state is in some doubt; see the notes after the results.", "structure": {"cell": {"a": 3.734, "c": 15.343}, "sites": [["Mg", "2d", "1/3", "2/3", 0.1056], ["Ga", "2d", "1/3", "2/3", 0.6661], ["Se", "1a", 0, 0, 0], ["S", "2d", "1/3", "2/3", 0.3971], ["S", "2d", "1/3", "2/3", 0.8084]], "relaxed_in": "r²SCAN+rVV10", "starting_structure": "a calculated one, made by putting other elements into a structure from the Materials Project or the Crystallography Open Database and relaxing it with the learned potential PET-OMat"}, "values": {"electron_mass_mₑ": 0.23, "electron_masses_by_direction_mₑ": {"in the ab plane": 0.19, "along c": 0.41}, "electron_density_of_states_mass_mₑ": 0.24, "effective_density_of_conduction_states_at_300_K_per_cm3": 2.9e+18, "conduction_bottom_at": "Γ", "distance_to_the_next_conduction_band_eV": 0.29, "hole_mass_mₑ": 1.2, "hole_masses_by_direction_mₑ": {"in the ab plane": 0.83, "along c": "over 50"}, "hole_density_of_states_mass_mₑ": 2.8, "effective_density_of_valence_states_at_300_K_per_cm3": 1.2e+20, "valence_top_at": "Γ", "distance_to_the_next_valence_band_eV": 0.0}, "ground_state": {"method": "r²SCAN+rVV10", "program": "dft", "energy_above_hull_meV_per_atom": 42, "magnetic_order": "none"}, "notes_on_the_results": {"notes": ["Holes, whose edge lies at Γ: 0.83 mₑ in the ab plane and 4000 along c, with a harmonic mean of 1.24. Their density-of-states mass, with all bands and valleys, is 2.77 mₑ. Two bands meet at the edge.", "The remaining notes are on the crystal's structure and ground state.", "At its size, the gap in r²SCAN+rVV10 is typically 20 to 40% too narrow, by our tests, and can be under half the real one."]}, "run_times": {"this_property": ["r²SCAN+rVV10 single point with band energies, 2 runs (9 atoms, 144 k-points): 11 s (bands at 1 k-point) and 14 s (bands at 38 k-points) on 4 vCPUs (AMD EPYC).", "r²SCAN+rVV10 single point with band energies, 5 runs (9 atoms, 144 k-points): from 6 s (bands at 101 k-points) to 12 s (bands at 320 k-points) on 16 vCPUs (AMD EPYC), summing to 46 s.", "BoltzTraP2, band interpolation and Boltzmann transport (9 atoms, 4 bands, 327 irreducible k-points): 11 s on 4 vCPUs (AMD EPYC).", "Together these used 15 vCPU-minutes."]}}